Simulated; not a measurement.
{"formula": "Na3Mn3TaSe8", "space_group": "R-3m", "property": "relaxed structure and formation energy", "method": {"name": "r²SCAN", "program": "dft", "known_error": "On magnetic metals in our tests, it missed measured formation enthalpies by 0.08 eV per atom and volumes by 2% on average. Its competing phases and elements may have used any of our builds. Put on one zero, their energies agreed within 0.13 meV per atom in nine of ten, but about one magnetic run in fifty ended in another state."}, "notes": ["A learned potential took the relaxation's first steps, and DFT finished it. No distortion of lower symmetry was looked for, except any that an order of spins or orbitals brings, so the crystal may be unstable against one.", "The values with spin–orbit coupling rest on a further run, with no atom moved and the spins started along c. All the others leave it out.", "The hull is built from a list of measured and predicted phases of these elements, in the same method. Most of those were relaxed by a learned potential and then loosely by DFT, which in a few left the potential's cell as it was.", "In our tests the cohesive energies of 22 transition metals missed by 0.4 eV per atom on average, and a compound carries its elements' errors in proportion.", "The states at the Fermi level are averaged over about 0.1 eV.", "A label such as Se1 counts that element's sites, in the structure's order.", "Our list of phases has no other structure of this formula, so none was compared.", "Without a U, r²SCAN can turn an insulating sulfide or selenide with moments into a metal, as r²SCAN did GaV₄S₈ in our tests, though most such metals had no gap in HSE06 either.", "r²SCAN can give a metal moments that are too large, or that the real one lacks, and can choose the wrong order."], "caution": "Some of these results are doubtful; see the notes after them.", "structure": {"cell": {"a": 7.561, "c": 20.934}, "sites": [["Na", "9d", 0.5, 0, 0.5], ["Mn", "9e", 0.5, 0, 0], ["Ta", "3a", 0, 0, 0], ["Se", "6c", 0, 0, 0.2649], ["Se", "18h", 0.1637, 0.8363, 0.0697]], "relaxed_in": "r²SCAN", "before_relaxation": {"source": "a calculated one from the Alexandria database", "space_group": "R-3m", "cell": {"a": 7.562, "c": 21.218}, "sites": [["Na", "9d", 0.5, 0, 0.5], ["Mn", "9e", 0.5, 0, 0], ["Ta", "3a", 0, 0, 0], ["Se", "6c", 0, 0, 0.266], ["Se", "18h", 0.1653, 0.8347, 0.0687]]}}, "values": {"formation_energy_eV_per_atom": -0.999, "energy_above_hull_meV_per_atom": 22, "cohesive_energy_eV_per_atom": 3.74, "band_gap_eV": 0.0, "states_at_fermi_level_per_eV_per_atom": 0.32, "unenhanced_sommerfeld_coefficient_mJ_per_K2_per_mol_of_atoms": 0.75, "density_g_per_cm3": 5.03, "volume_Å3_per_atom": 23.03, "magnetic_order": "ferromagnetic", "kind_of_order_is_decided_in_this_method": false, "net_moment_μB_per_formula_unit": 13.0, "formation_energy_with_spin_orbit_eV_per_atom": -0.998, "band_gap_with_spin_orbit_eV": 0.0, "states_at_fermi_level_with_spin_orbit_per_eV_per_atom": 0.33, "dimensions_of_bonding": 3, "is_polar": false, "nearest_neighbours_Å": {"Ta–Se": 2.59, "Mn–Se": 2.61, "Na–Se": 2.97}, "neighbours": {"Na": "6 Se (4 at 2.97 and 2 at 3.00 Å) [NaSe₆ octahedron, angles 77 to 103°]", "Mn": "6 Se (2 at 2.61 and 4 at 2.64 Å) [MnSe₆ octahedron, angles 87 to 93°]", "Ta": "6 Se at 2.59 Å [TaSe₆ octahedron]", "Se1": "3 Mn at 2.61 Å and 3 Na at 3.00 Å", "Se2": "1 Ta at 2.59 Å, 2 Mn at 2.64 Å and 2 Na at 2.97 Å"}, "shortest_distances_of_other_pairs_Å": {"Na–Na": 3.78, "Mn–Mn": 3.78, "Mn–Ta": 3.78}, "lowest_mixture_of_other_formulas": [{"formula": "Na3TaSe4", "space_group": "Fdd2", "share_of_atoms": 0.533, "formation_energy_eV_per_atom": -1.192, "structure_is_by_analogy": true}, {"formula": "MnSe", "space_group": "F-43m", "share_of_atoms": 0.267, "formation_energy_eV_per_atom": -0.94, "structure_is_from": "the Materials Project"}, {"formula": "MnSe2", "space_group": "P-3m1", "share_of_atoms": 0.2, "formation_energy_eV_per_atom": -0.675, "structure_is_by_analogy": true}], "energy_above_that_mixture_meV_per_atom": 22}, "notes_on_the_results": {"notes": ["Through its 6 Se, Na shares edges with 4 Na, 4 Mn and 2 Ta, and corners with 6 Mn. Through its 6 Se, Mn shares edges with 4 Na, 4 Mn and 2 Ta, and corners with 6 Na. Through its 6 Se, Ta shares edges with 6 Na and 6 Mn.", "The formation energy is relative to bcc Na, antiferromagnetic δ-Mn (lower in r²SCAN than its usual form), bcc Ta and trigonal Se.", "The MnSe in the mixture lies 40 meV per atom below its usual form, which is in space group Fm-3m (COD 1541251).", "The MnSe₂ in the mixture lies 46 meV per atom below a measured form, which is in space group Pa-3 (COD 1010097).", "The magnetic order is undecided, since the lowest states are too close to rank with confidence."]}, "run_times": {"relaxation_and_ground_state": ["The learned potential PET-OMat, first guess at the structure, which DFT may not use (15 atoms): 16 s on 4 vCPUs (Intel Xeon).", "r²SCAN single point, 2 runs (15 atoms, spin-polarised): 19 s (3×3×3 k-mesh) and 32 s (100 k-points, light settings) on 4 vCPUs (Intel Xeon).", "r²SCAN single point, 12 runs (spin-polarised): from 9 s (15 atoms, 100 k-points, light settings) to 84 s (60 atoms, 100 k-points) on 16 vCPUs (Intel Xeon), summing to 7.4 min.", "r²SCAN relaxation (15 atoms, 5×5×5 k-mesh, spin-polarised, 5 steps): 24 s on 16 vCPUs (Intel Xeon).", "r²SCAN single point with band energies, 2 runs (15 atoms, 400 k-points, spin-polarised): 27 s (bands at 3 k-points) and 46 s (bands at 90 k-points) on 16 vCPUs (Intel Xeon).", "r²SCAN single point with density of states (15 atoms, 4×4×4 k-mesh, 8×8×8 k-mesh for the density of states, spin-polarised): 26 s on 16 vCPUs (Intel Xeon).", "r²SCAN+SOC single point with density of states (15 atoms, 4×4×4 k-mesh, 8×8×8 k-mesh for the density of states): 91 s on 16 vCPUs (Intel Xeon).", "Together these used 3.0 vCPU-hours."]}}